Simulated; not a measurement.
{"formula": "CsCu(SO4)2", "space_group": "P-1", "property": "effective masses", "method": {"name": "r²SCAN without spin–orbit coupling or phonons, as the bare bands' conductivity masses, averaged over each edge's carriers at 300 K", "program": "The DFT code and BoltzTraP2 26.3.1"}, "notes": ["A carrier's mass is the harmonic mean over directions.", "The distance to the next band is the least at one k-point, among the states within 0.1 eV of the edge.", "A density-of-states mass gives the effective density of states at 300 K, and can lie under the conductivity mass where a band isn't parabolic.", "Values are capped at 50 mₑ. A heavier mass is only rough, and the interpolation's noise can make it far too light.", "Coordinates of k are in the reciprocal axes of the conventional cell.", "The remaining notes are on the crystal's structure and ground state.", "In our tests on oxides and fluorides of Cu or Ag that is beyond divalent, the gap in r²SCAN was typically 45 to 65% narrower than HSE06's, which may itself be too wide."], "caution": "Some of these results are doubtful; see the notes after them.", "values": {"electron_mass_mₑ": 28, "electron_masses_by_direction_mₑ": {"at 10° from a": 12, "at 4° from [011]": "over 50", "at 24° from the normal to the ac plane": "over 50"}, "electron_density_of_states_mass_mₑ": 20, "effective_density_of_conduction_states_at_300_K_per_cm3": 2.2e+21, "conduction_bottom_at": "Γ", "distance_to_the_next_conduction_band_eV": "over 5", "hole_mass_mₑ": 8.8, "hole_masses_by_direction_mₑ": {"at 4° from b": 4.3, "at 5° from the normal to the bc plane": 10, "normal to the ab plane": "over 50"}, "hole_density_of_states_mass_mₑ": 12, "effective_density_of_valence_states_at_300_K_per_cm3": 1.1e+21, "valence_top_at": "zone-boundary point k = (0, 0.5, 0)", "distance_to_the_next_valence_band_eV": 0.0}, "structure": {"cell": {"a": 4.334, "b": 5.15, "c": 9.213, "alpha": 70.51, "beta": 84.83, "gamma": 69.44}, "sites": [["Cs", "1a", 0, 0, 0], ["Cu", "1g", 0, 0.5, 0.5], ["S", "2i", 0.4067, 0.6623, 0.6931], ["O", "2i", 0.1976, 0.7162, 0.5567], ["O", "2i", 0.2465, 0.5384, 0.3239], ["O", "2i", 0.3027, 0.4999, 0.8386], ["O", "2i", 0.5968, 0.0508, 0.3155]], "relaxed_in": "r²SCAN", "starting_structure": "a calculated one from the Alexandria database"}, "ground_state": {"method": "r²SCAN", "program": "dft", "energy_above_hull_meV_per_atom": 30, "magnetic_order": "none"}, "notes_on_the_results": {"notes": ["Electrons, whose edge lies at Γ: 12.5 mₑ at 10° from a, 52 at 4° from [011] and 100 at 24° from the normal to the ac plane, with a harmonic mean of 27.6. Their density-of-states mass, with all bands and valleys, is 19.7 mₑ. At the edge's own wavevector, the next band lies 5.30 eV higher. Among the states within 0.1 eV of the edge, that vertical distance is no smaller.", "Holes, whose edge lies at the zone-boundary point k = (0, 0.5, 0): 4.30 mₑ at 4° from b, 10.0 at 5° from the normal to the bc plane and 100 normal to the ab plane, with a harmonic mean of 8.75. Their density-of-states mass, with all bands and valleys, is 12.5 mₑ. At the edge's own wavevector, the next band lies 0.20 eV lower. Among the states within 0.1 eV of the edge, that vertical distance falls to zero.", "HSE06 puts the valence top near k = (0.17, 0.37, 0.03), so the holes' masses may differ from these.", "The gap of these bands, 1.14 eV, is well under HSE06's with spin–orbit coupling, 2.20, but HSE06 can overstate the gaps of such compounds, so either may be the nearer.", "The remaining notes are on the crystal's structure and ground state.", "The crystal's relaxation moved far from the starting structure."], "on_the_method": {"known_error": "We have no test on bands as narrow as its electrons' and holes', whose masses depend strongly on the functional, and whose real carriers often hop as small polarons."}}, "run_times": {"this_property": ["r²SCAN single point with band energies, 4 runs (12 atoms, 72 k-points): from 8 s (bands at 162 k-points) to 19 s (bands at 320 k-points) on 16 vCPUs (AMD EPYC), summing to 53 s.", "r²SCAN single point with band energies (12 atoms, 72 k-points, bands at 27 k-points): 10 s on 4 vCPUs (AMD EPYC).", "BoltzTraP2, band interpolation and Boltzmann transport (12 atoms, 6 bands, 454 irreducible k-points): 11 s on 4 vCPUs (Intel Xeon).", "Together these used 16 vCPU-minutes."]}}